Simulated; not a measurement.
{"series": "Responses to fields and strains: Wurtzites with 8 La on cation sites, in a cell of 48 formula units, as a film at 0% strain", "what_changes": "the host", "about": "These values are gathered from the members' own records, and the series may have further members that aren't given here. A pair of members is compared in the methods that have both. The methods disagree on it if two put it in opposite orders, each by more than any stated margin, and it's otherwise too close to tell if one is within that margin. Signs are counted likewise. A percentage is null where the mean size is within the margin. Agreement between methods doesn't show that they're right.", "quantities": [{"quantity": "the wurtzite phase's static permittivity along c", "methods_and_checks": [{"for": ["AlN", "Al0.75Sc0.25N", "Al0.67Sc0.33N"], "about": "DFT, for one domain at 0 K, from structures that the learned potential PET-MAD proposed. Each functional has its own relaxations. Against measurements, the static permittivity of stress-free cells in r²SCAN+rVV10 had errors of −35 to +15% (9 values) in AlN and its alloys."}, {"for": ["GaN"], "about": "DFT, for one domain at 0 K, from structures that the learned potential PET-MAD proposed. Each functional has its own relaxations. Against measurements, the static permittivity of stress-free cells in r²SCAN+rVV10 had errors of +0 to +1% (2 values) in GaN."}], "members": [{"member": "AlN", "r²SCAN+rVV10": 13.1, "r²SCAN": 13.2, "PBEsol": 14.01, "LDA": 13.69}, {"member": "GaN", "r²SCAN+rVV10": 14.41, "r²SCAN": 14.58, "PBEsol": 15.4, "LDA": 14.87}, {"member": "Al0.75Sc0.25N", "r²SCAN+rVV10": 16.04, "r²SCAN": 16.21, "PBEsol": 17.01, "LDA": 16.69}, {"member": "Al0.67Sc0.33N", "r²SCAN+rVV10": 16.73, "r²SCAN": 16.84, "PBEsol": 17.82, "LDA": 17.5}], "agreement": {"margin": 0.05, "all methods": {"on_each_member's_sign": {"agree": 4, "disagree": 0}, "on_each_pair's_order": {"agree": 6, "disagree": 0}}, "r²SCAN against r²SCAN+rVV10": {"on_each_member's_sign": {"agree": 4, "disagree": 0}, "on_each_pair's_order": {"agree": 6, "disagree": 0}, "mean_difference": 0.138, "mean_absolute_difference_as_percent_of_the_mean_size": 0.9, "mean_absolute_difference_in_changes_between_members_as_percent_of_their_mean_size": 2.2}, "PBEsol against r²SCAN+rVV10": {"on_each_member's_sign": {"agree": 4, "disagree": 0}, "on_each_pair's_order": {"agree": 6, "disagree": 0}, "mean_difference": 0.99, "mean_absolute_difference_as_percent_of_the_mean_size": 6.6, "mean_absolute_difference_in_changes_between_members_as_percent_of_their_mean_size": 4.5}, "LDA against r²SCAN+rVV10": {"on_each_member's_sign": {"agree": 4, "disagree": 0}, "on_each_pair's_order": {"agree": 6, "disagree": 0}, "mean_difference": 0.618, "mean_absolute_difference_as_percent_of_the_mean_size": 4.1, "mean_absolute_difference_in_changes_between_members_as_percent_of_their_mean_size": 7.9}}}, {"quantity": "the wurtzite phase's e33, in C/m²", "methods_and_checks": [{"for": ["AlN", "Al0.75Sc0.25N", "Al0.67Sc0.33N"], "about": "DFT, for one domain at 0 K, from structures that the learned potential PET-MAD proposed. Each functional has its own relaxations. Against measurements, the constants e of stress-free cells in r²SCAN+rVV10 had errors of −13 to +24% (14 values) in AlN and its alloys."}, {"for": ["GaN"], "about": "DFT, for one domain at 0 K, from structures that the learned potential PET-MAD proposed. Each functional has its own relaxations. This quantity wasn't checked against measurements in GaN."}], "members": [{"member": "AlN", "r²SCAN+rVV10": 1.17, "r²SCAN": 1.11, "PBEsol": 1.32, "LDA": 1.38}, {"member": "GaN", "r²SCAN+rVV10": 0.92, "r²SCAN": 0.85, "PBEsol": 0.97, "LDA": 1.04}, {"member": "Al0.75Sc0.25N", "r²SCAN+rVV10": 1.99, "r²SCAN": 1.93, "PBEsol": 2.16, "LDA": 2.27}, {"member": "Al0.67Sc0.33N", "r²SCAN+rVV10": 2.09, "r²SCAN": 2.02, "PBEsol": 2.26, "LDA": 2.36}], "agreement": {"margin": 0.015, "all methods": {"on_each_member's_sign": {"agree": 4, "disagree": 0}, "on_each_pair's_order": {"agree": 6, "disagree": 0}}, "r²SCAN against r²SCAN+rVV10": {"on_each_member's_sign": {"agree": 4, "disagree": 0}, "on_each_pair's_order": {"agree": 6, "disagree": 0}, "mean_difference": -0.065, "mean_absolute_difference_as_percent_of_the_mean_size": 4.2, "mean_absolute_difference_in_changes_between_members_as_percent_of_their_mean_size": 0.9}, "PBEsol against r²SCAN+rVV10": {"on_each_member's_sign": {"agree": 4, "disagree": 0}, "on_each_pair's_order": {"agree": 6, "disagree": 0}, "mean_difference": 0.135, "mean_absolute_difference_as_percent_of_the_mean_size": 8.8, "mean_absolute_difference_in_changes_between_members_as_percent_of_their_mean_size": 8.8}, "LDA against r²SCAN+rVV10": {"on_each_member's_sign": {"agree": 4, "disagree": 0}, "on_each_pair's_order": {"agree": 6, "disagree": 0}, "mean_difference": 0.22, "mean_absolute_difference_as_percent_of_the_mean_size": 14.3, "mean_absolute_difference_in_changes_between_members_as_percent_of_their_mean_size": 12.5}}}, {"quantity": "the wurtzite phase's d33 with its plane clamped, in pm/V", "methods_and_checks": [{"for": ["AlN", "Al0.75Sc0.25N", "Al0.67Sc0.33N"], "about": "DFT, for one domain at 0 K, from structures that the learned potential PET-MAD proposed. Each functional has its own relaxations. Against measurements, the constants d of stress-free cells in r²SCAN+rVV10 had errors of −22 to +28% (9 values) in AlN and its alloys."}, {"for": ["GaN"], "about": "DFT, for one domain at 0 K, from structures that the learned potential PET-MAD proposed. Each functional has its own relaxations. This quantity wasn't checked against measurements in GaN."}], "members": [{"member": "AlN", "r²SCAN+rVV10": 3.78, "r²SCAN": 3.62, "PBEsol": 4.65, "LDA": 4.61}, {"member": "GaN", "r²SCAN+rVV10": 3.17, "r²SCAN": 2.98, "PBEsol": 3.61, "LDA": 3.61}, {"member": "Al0.75Sc0.25N", "r²SCAN+rVV10": 9.24, "r²SCAN": 9.01, "PBEsol": 11.07, "LDA": 11.25}, {"member": "Al0.67Sc0.33N", "r²SCAN+rVV10": 10.56, "r²SCAN": 10.11, "PBEsol": 12.61, "LDA": 12.69}], "agreement": {"margin": 0.05, "all methods": {"on_each_member's_sign": {"agree": 4, "disagree": 0}, "on_each_pair's_order": {"agree": 6, "disagree": 0}}, "r²SCAN against r²SCAN+rVV10": {"on_each_member's_sign": {"agree": 4, "disagree": 0}, "on_each_pair's_order": {"agree": 6, "disagree": 0}, "mean_difference": -0.258, "mean_absolute_difference_as_percent_of_the_mean_size": 3.9, "mean_absolute_difference_in_changes_between_members_as_percent_of_their_mean_size": 3.3}, "PBEsol against r²SCAN+rVV10": {"on_each_member's_sign": {"agree": 4, "disagree": 0}, "on_each_pair's_order": {"agree": 6, "disagree": 0}, "mean_difference": 1.3, "mean_absolute_difference_as_percent_of_the_mean_size": 19.4, "mean_absolute_difference_in_changes_between_members_as_percent_of_their_mean_size": 21.0}, "LDA against r²SCAN+rVV10": {"on_each_member's_sign": {"agree": 4, "disagree": 0}, "on_each_pair's_order": {"agree": 6, "disagree": 0}, "mean_difference": 1.35, "mean_absolute_difference_as_percent_of_the_mean_size": 20.2, "mean_absolute_difference_in_changes_between_members_as_percent_of_their_mean_size": 22.6}}}, {"quantity": "the wurtzite phase's thickness coupling kt², in %", "methods_and_checks": [{"for": ["AlN", "Al0.75Sc0.25N", "Al0.67Sc0.33N"], "about": "DFT, for one domain at 0 K, from structures that the learned potential PET-MAD proposed. Each functional has its own relaxations. Against measurements, the coupling of stress-free cells in r²SCAN+rVV10 had errors of −4 to +94% (7 values) in AlN and its alloys."}, {"for": ["GaN"], "about": "DFT, for one domain at 0 K, from structures that the learned potential PET-MAD proposed. Each functional has its own relaxations. This quantity wasn't checked against measurements in GaN."}], "members": [{"member": "AlN", "r²SCAN+rVV10": 3.7, "r²SCAN": 3.3, "PBEsol": 4.7, "LDA": 5.0}, {"member": "GaN", "r²SCAN+rVV10": 2.2, "r²SCAN": 1.9, "PBEsol": 2.5, "LDA": 2.8}, {"member": "Al0.75Sc0.25N", "r²SCAN+rVV10": 11.5, "r²SCAN": 10.8, "PBEsol": 13.7, "LDA": 14.7}, {"member": "Al0.67Sc0.33N", "r²SCAN+rVV10": 13.0, "r²SCAN": 12.0, "PBEsol": 15.3, "LDA": 16.2}], "agreement": {"margin": 0.15, "all methods": {"on_each_member's_sign": {"agree": 4, "disagree": 0}, "on_each_pair's_order": {"agree": 6, "disagree": 0}}, "r²SCAN against r²SCAN+rVV10": {"on_each_member's_sign": {"agree": 4, "disagree": 0}, "on_each_pair's_order": {"agree": 6, "disagree": 0}, "mean_difference": -0.6, "mean_absolute_difference_as_percent_of_the_mean_size": 7.9, "mean_absolute_difference_in_changes_between_members_as_percent_of_their_mean_size": 6.0}, "PBEsol against r²SCAN+rVV10": {"on_each_member's_sign": {"agree": 4, "disagree": 0}, "on_each_pair's_order": {"agree": 6, "disagree": 0}, "mean_difference": 1.45, "mean_absolute_difference_as_percent_of_the_mean_size": 19.1, "mean_absolute_difference_in_changes_between_members_as_percent_of_their_mean_size": 17.9}, "LDA against r²SCAN+rVV10": {"on_each_member's_sign": {"agree": 4, "disagree": 0}, "on_each_pair's_order": {"agree": 6, "disagree": 0}, "mean_difference": 2.07, "mean_absolute_difference_as_percent_of_the_mean_size": 27.3, "mean_absolute_difference_in_changes_between_members_as_percent_of_their_mean_size": 24.1}}}, {"quantity": "the wurtzite phase's C33, in GPa", "methods_and_checks": [{"for": ["AlN", "Al0.75Sc0.25N", "Al0.67Sc0.33N"], "about": "DFT, for one domain at 0 K, from structures that the learned potential PET-MAD proposed. Each functional has its own relaxations. Against measurements, the stiffness of stress-free cells in r²SCAN+rVV10 had errors of −16 to +14% (19 values) in AlN and its alloys."}, {"for": ["GaN"], "about": "DFT, for one domain at 0 K, from structures that the learned potential PET-MAD proposed. Each functional has its own relaxations. Against measurements, the stiffness of stress-free cells in r²SCAN+rVV10 had errors of −2 to +5% (5 values) in GaN."}], "members": [{"member": "AlN", "r²SCAN+rVV10": 310.0, "r²SCAN": 307.0, "PBEsol": 284.0, "LDA": 299.0}, {"member": "GaN", "r²SCAN+rVV10": 289.0, "r²SCAN": 285.0, "PBEsol": 269.0, "LDA": 287.0}, {"member": "Al0.75Sc0.25N", "r²SCAN+rVV10": 215.0, "r²SCAN": 215.0, "PBEsol": 195.0, "LDA": 202.0}, {"member": "Al0.67Sc0.33N", "r²SCAN+rVV10": 198.0, "r²SCAN": 200.0, "PBEsol": 179.0, "LDA": 186.0}], "agreement": {"margin": 1.5, "all methods": {"on_each_member's_sign": {"agree": 4, "disagree": 0}, "on_each_pair's_order": {"agree": 6, "disagree": 0}}, "r²SCAN against r²SCAN+rVV10": {"on_each_member's_sign": {"agree": 4, "disagree": 0}, "on_each_pair's_order": {"agree": 6, "disagree": 0}, "mean_difference": -1.25, "mean_absolute_difference_as_percent_of_the_mean_size": 0.9, "mean_absolute_difference_in_changes_between_members_as_percent_of_their_mean_size": 5.1}, "PBEsol against r²SCAN+rVV10": {"on_each_member's_sign": {"agree": 4, "disagree": 0}, "on_each_pair's_order": {"agree": 6, "disagree": 0}, "mean_difference": -21.2, "mean_absolute_difference_as_percent_of_the_mean_size": 8.4, "mean_absolute_difference_in_changes_between_members_as_percent_of_their_mean_size": 5.1}, "LDA against r²SCAN+rVV10": {"on_each_member's_sign": {"agree": 4, "disagree": 0}, "on_each_pair's_order": {"agree": 6, "disagree": 0}, "mean_difference": -9.5, "mean_absolute_difference_as_percent_of_the_mean_size": 3.8, "mean_absolute_difference_in_changes_between_members_as_percent_of_their_mean_size": 8.3}}}]}